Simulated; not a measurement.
{"kind": "the pinning of a ferroelectric domain wall by a point defect", "material": "AlN", "phase": "wurtzite (P6₃mc), whose non-polar parent has flat hexagonal layers. That phase is assumed, and needn't be the stable one, nor switch in practice", "condition": "on its own relaxed lattice", "wall": "180° wall on (21-30), an IDB* with a kink every 2½ cells, whose step moves those kinks", "defect": "Sc in place of Al paired with a vacancy of N, with a charge of +1", "site": "at (0.333, 0.667, 0) and (0.667, 0.333, 0) of the non-polar parent's cell", "method": "Plane-wave PAW DFT at 0 K, with no applied field and no zero-point energy, in our DFT code, whose builds are named with the runs below. The main method is r²SCAN+rVV10, on whose forces the structures were relaxed. The periodic cell has 216 sites and two walls, and is 27 Å long. Its vectors are held at the clean cell's, midway through a step. The defect repeats every 8.2 Å along the wall, one to 82 Å², and every energy is for that area. A uniform background balances its charge, with no correction. Its images make a charged sheet, whose field can attract a wall that is more polarisable than a domain. One wall was put at 8 places, 1.0 Å apart. At each, the defect began on its own site, wherever the switching had carried that, and its diffusion wasn't searched. Deep in a domain the defect lies 8.6 Å or more from either wall. Each time DFT relaxed it, the learned potential PET-MAD then relaxed 11 shaken copies, and DFT tried the lowest other forms that it found, and those from the wall's other places, if any. A wall's stated distance leaves out any slide or lean of under a fifth of a step. At its lowest place, the host's moves and any empty site count from a clean cell whose wall lies only about there, which can shift them by 0.1 Å or more. A climbing elastic band joins each place to the next. It began on the clean wall's path, and on another too where PET-MAD found a lower one from other orders of the moving rows. The values in r²SCAN, PBEsol, LDA and HSE06 are single points on the main method's structures, stretched to each one's own lattice, which tend to agree better than separate relaxations would. VASP 6.6.1 repeated the main method's points, with its own PAW potentials at 600 eV, and a roughly converged run put another spin state of one structure 2.2 eV higher. Our DFT code's energies are on a shifted 2×2×1 k-mesh, at a cutoff of 540 eV (510 in HSE06). Its search for lower electronic states was on for each of those points. They began as closed shells, and all of the main method's were also tested with spin.", "numerical_checks": "For 55 cases in AlN, GaN and ZnO, a cell of 1.5 or 2 times the area, with longer columns, changed 54 bindings by 0.012 eV on average (7% of their mean size, and 0.15 eV at most, though some under 0.04 eV rose by half or more), and one by 0.22 eV, or 46% (GaN's N vacancy with a charge of +3, which took another form in the wider cell). But the barrier through the defect, less the clean wall's, fell in 46 of the 47 that have one, on average by about 100% of its mean size, and in nine enough to change its sign. For three defects in PbTiO₃, at 2.25 times the area, those two changes were 27% and 87%. For six at HfO₂'s Pbca wall, at twice the area, they were 7% and 104%, and for a charged vacancy the second changed sign. At another of HfO₂'s (010) walls three bindings fell by 8 to 38%, most for a charged vacancy that had held the wall partway through a step. So barriers, and such bindings, hold only for the cell that is named. Other walls of fluorites, and the niobates, hadn't been compared so. In 16 cases VASP's bindings on the same structures differed by 4% on average. Three times as many shaken copies changed none of 15 defects in AlN, HfO₂ and PbTiO₃ by over 1 meV, but shakes can miss a lower form altogether. Only fluorites can have had such starts, and the method says if they did. ", "series": ["The 180° wall on (21-30), an IDB* with a kink every 2½ cells, whose step moves those kinks, in AlN, on its own relaxed lattice, with a defect at (0.333, 0.667, 0) and (0.667, 0.333, 0) of the non-polar parent's cell, in a supercell of 216 sites, changing the defect"], "lab_check": "No measured barrier or binding energy was found, nor any directly measured wall energy, so those are unchecked. The main method met five of six marks on walls' structure and gap, which were set beforehand. At GaN's (10-10) wall one domain's Ga layers lie 7.5 pm along c from the other's N layers, against a measured 8 ± 1 (7% less), and the wall expands by 4.7 pm, against 0 ± 4, which is the miss (1.7% of the planes' spacing; Labat et al., doi:10.1021/acsnano.5b03857). That plane is lower than (11-20), as is seen. The gap there is unchanged within 0.4%, where luminescence suggests a fall of 0.55% (arXiv:1607.04036). That met its mark only barely, so small changes of a gap shouldn't be trusted. In GaN with 31% Sc, the steps between facing columns are 2% larger for the metals, and 15% smaller for N, than those imaged in a film that its authors modelled at that share (arXiv:2312.08645).", "frame": "The wall lies in the xy plane, with the domain A above it and B below, and a step moves it upwards, so that B grows. From the non-polar parent, A's cations are shifted against its anions towards +x, and B's towards −x, and at a 90° wall both towards +z as well. A row is a line of atoms along x.", "meanings": "The binding energy is how far the lowest of the wall's places lies below the defect deep in the domain that it prefers. It's about zero or negative for a defect that repels the wall. The highest climb is the largest rise from any place to a later one as the wall passes, where steps beyond those calculated are taken to have the clean barrier.", "binding_energy_eV": {"r²SCAN+rVV10": 0.386, "r²SCAN": 0.37, "PBEsol": 0.364, "LDA": 0.38, "HSE06": 0.371, "r²SCAN+rVV10 in VASP": 0.387}, "energy_deep_in_B_less_that_deep_in_A_eV": {"r²SCAN+rVV10": 0.0, "r²SCAN": 0.0, "PBEsol": 0.0, "LDA": 0.0, "HSE06": 0.0, "r²SCAN+rVV10 in VASP": 0.001}, "clean_wall's_barrier_eV": {"r²SCAN+rVV10": 1.025, "r²SCAN": 1.027, "PBEsol": 0.94, "LDA": 0.976, "HSE06": 1.011, "r²SCAN+rVV10 in VASP": 1.038}, "barrier_of_the_step_through_the_defect_upwards_and_downwards_eV": {"r²SCAN+rVV10": [0.205, 0.202], "r²SCAN": [0.219, 0.216], "PBEsol": [0.192, 0.189], "LDA": [0.195, 0.192], "HSE06": [0.188, 0.185], "r²SCAN+rVV10 in VASP": [0.212, 0.206]}, "highest_climb_to_pass_the_defect_upwards_and_downwards_eV": {"r²SCAN+rVV10": [1.418, 1.427], "r²SCAN": [1.405, 1.417], "PBEsol": [1.31, 1.315], "LDA": [1.364, 1.368], "HSE06": [1.386, 1.404], "r²SCAN+rVV10 in VASP": [1.429, 1.438]}, "agreement": "The methods agree on the sign of the defect's binding energy to the wall, and span 6% of the largest value. The methods agree on the sign of the barrier of the step through the defect, as the mean of its two directions, less the clean wall's, and span 9% of the largest value. The methods agree on the sign of the highest climb to pass the defect, in the harder direction, less the clean wall's barrier, and span 7% of the largest value.", "as_the_wall_passes": {"states": ["defect deep in A", "wall 3.6 Å below the pair's middle", "top of band 1", "wall 2.5 Å below the pair's middle", "top of band 2", "wall 1.5 Å below the pair's middle", "top of band 3", "wall 0.5 Å below the pair's middle", "top of band 4", "wall 0.5 Å above the pair's middle", "top of band 5", "wall 1.5 Å above the pair's middle", "top of band 6", "wall 2.5 Å above the pair's middle", "top of band 7", "wall 3.6 Å above the pair's middle", "defect deep in B"], "energies_eV": {"r²SCAN+rVV10": [0.0, -0.02, 1.042, 0.016, 0.933, -0.148, 0.737, -0.386, -0.181, -0.383, 0.707, -0.246, 0.892, 0.022, 1.033, -0.026, 0.0], "r²SCAN": [0.0, -0.02, 1.047, 0.019, 0.944, -0.138, 0.753, -0.37, -0.151, -0.367, 0.721, -0.233, 0.901, 0.025, 1.034, -0.028, 0.0], "PBEsol": [0.0, -0.014, 0.952, 0.004, 0.832, -0.154, 0.656, -0.364, -0.172, -0.361, 0.635, -0.23, 0.804, 0.01, 0.946, -0.02, 0.0], "LDA": [0.0, -0.014, 0.988, 0.004, 0.859, -0.163, 0.68, -0.38, -0.184, -0.376, 0.656, -0.244, 0.838, 0.01, 0.985, -0.02, 0.0], "HSE06": [0.0, -0.019, 1.033, 0.021, 0.929, -0.14, 0.742, -0.371, -0.183, -0.369, 0.707, -0.256, 0.889, 0.025, 1.014, -0.027, 0.0], "r²SCAN+rVV10 in VASP": [0.0, -0.021, 1.051, 0.015, 0.946, -0.147, 0.748, -0.387, -0.175, -0.381, 0.717, -0.246, 0.901, 0.022, 1.042, -0.027, 0.001]}}, "in_r²SCAN+rVV10": {"clean_wall_energy_mJ_per_m2": 292, "single_domain": {"lattice_Å": {"a": 3.104, "c": 4.973}, "change_of_polarisation_as_the_wall_passes_by_Berry_phases_µC_per_cm2": 269.7}, "deep_in_A": {"Sc in place of Al": {"distances_to_the_nearest_counter_ions_Å": [2.02, 2.02, 2.07, 2.88, 3.55], "Bader_charge": 1.79}, "a vacancy of N": {"distances_of_the_nearest_counter_ions_from_the_empty_site_Å": [1.78, 1.95, 1.96, 1.99, 3.13]}, "from_the_first_part_to_the_second_Å": [-0.5, 1.68, 0.33], "furthest_move_of_a_host_atom": "N, by 0.12 Å"}, "deep_in_B": {"Sc in place of Al": {"distances_to_the_nearest_counter_ions_Å": [2.02, 2.02, 2.07, 2.88, 3.55], "Bader_charge": 1.79}, "a vacancy of N": {"distances_of_the_nearest_counter_ions_from_the_empty_site_Å": [1.78, 1.95, 1.96, 1.99, 3.12]}, "from_the_first_part_to_the_second_Å": [0.5, 1.68, 0.33], "furthest_move_of_a_host_atom": "N, by 0.12 Å"}, "at_the_lowest_of_the_wall's_places": {"Sc in place of Al": {"distances_to_the_nearest_counter_ions_Å": [2.01, 2.02, 2.12, 2.73, 3.51], "Bader_charge": 1.79}, "a vacancy of N": {"distances_of_the_nearest_counter_ions_from_the_empty_site_Å": [1.73, 1.89, 1.9, 2.14, 3.1]}, "from_the_first_part_to_the_second_Å": [-0.37, 1.65, 0.35], "furthest_move_of_a_host_atom": "Al, by 0.23 Å"}}, "from_the_last_filled_level_to_the_first_empty_one_on_the_k-mesh_deep_in_A_deep_in_B_and_at_the_lowest_place_eV": {"about": "The charged sheet bends the bands across this cell, which can narrow these by 1 eV or more, and in a squat cell its images can widen them. So they're neither the crystal's gap nor a lone defect's level.", "r²SCAN+rVV10": [3.13, 3.13, 2.98], "HSE06": [3.77, 3.77, 3.64], "with_the_walls_and_no_defect": {"r²SCAN+rVV10": 5.59, "HSE06": 6.35}}, "structure_in_r²SCAN+rVV10": {"about": "The atoms within 3.9 Å of the first-named part of the defect at the lowest of the wall's places, in Å from it.", "atoms": ["Sc 0.000 0.000 0.000", "N 0.105 -0.736 -1.868", "N -0.424 -1.342 1.446", "N 2.117 -0.070 -0.002", "N -2.730 -0.080 0.005", "Al 2.016 -0.697 -1.783", "Al -2.294 -1.302 1.399", "Al -2.507 1.717 0.359", "Al 0.203 2.292 2.041", "Al -0.491 2.896 -1.060", "Al 0.213 -0.699 3.088", "Al 2.724 1.642 0.351", "Al 0.207 -3.032 1.061", "Al -0.480 0.482 -3.146", "Al 2.691 -1.259 1.339", "Al -0.481 -2.472 -2.109", "Al -2.928 -0.699 -1.800", "N 0.110 2.227 -2.708", "N -0.387 1.076 3.349", "N 2.095 2.255 2.008", "N 0.105 -3.610 -0.729", "N 2.105 -0.682 3.041", "N 2.121 -3.012 1.036", "N -2.389 2.862 -1.071"]}, "run_times": ["r²SCAN+rVV10 relaxation of the unit cell in our DFT code, with starts or steps proposed by the learned potential PET-MAD, and its Berry phases (4 atoms): 26 s on 8 vCPUs (AMD EPYC).", "r²SCAN+rVV10 relaxations and elastic bands of a clean wall in our DFT code, with starts or steps proposed by the learned potential PET-MAD (108 atoms): 710 s on 8 vCPUs (AMD EPYC).", "r²SCAN+rVV10 single points in our DFT code, with a search for lower electronic states, 2 runs (108 to 216 atoms): 142 to 404 s each on 8 vCPUs (AMD EPYC).", "r²SCAN+rVV10 relaxations and elastic bands of the clean wall in the defect's cell, in our DFT code, with starts or steps proposed by the learned potential PET-MAD (216 atoms): 2,170 s on 16 vCPUs (AMD EPYC).", "r²SCAN+rVV10 relaxations of the defect with the wall at one place, in our DFT code, with starts or steps proposed by the learned potential PET-MAD, 10 runs (215 atoms): 124 to 293 s each on 16 vCPUs (AMD EPYC, Intel Xeon).", "r²SCAN+rVV10 relaxations in our DFT code, where the defect's forms at the wall's places differed, from each other's (215 atoms): 406 s on 16 vCPUs (AMD EPYC).", "r²SCAN+rVV10 elastic bands of one step of the wall, in our DFT code, with starts or steps proposed by the learned potential PET-MAD, 7 runs (215 atoms): 534 to 1,480 s each on 16 vCPUs (AMD EPYC).", "r²SCAN relaxation of the unit cell in our DFT code, with starts or steps proposed by the learned potential PET-MAD, and its Berry phases (4 atoms): 22 s on 8 vCPUs (AMD EPYC).", "r²SCAN single points in our DFT code, with a search for lower electronic states (216 atoms): 356 s on 8 vCPUs (AMD EPYC).", "PBEsol relaxation of the unit cell in our DFT code, with starts or steps proposed by the learned potential PET-MAD, and its Berry phases (4 atoms): 20 s on 8 vCPUs (AMD EPYC).", "PBEsol single points in our DFT code, with a search for lower electronic states (216 atoms): 223 s on 8 vCPUs (AMD EPYC).", "LDA relaxation of the unit cell in our DFT code, with starts or steps proposed by the learned potential PET-MAD, and its Berry phases (4 atoms): 17 s on 8 vCPUs (AMD EPYC).", "LDA single points in our DFT code, with a search for lower electronic states (216 atoms): 212 s on 8 vCPUs (AMD EPYC).", "HSE06 relaxation of the unit cell in our DFT code, with starts or steps proposed by the learned potential PET-MAD (4 atoms): 19 s on 8 vCPUs (AMD EPYC).", "HSE06 single points in our DFT code, with a search for lower electronic states, 2 runs (215 to 216 atoms): 95 to 218 s each on one H200.", "r²SCAN+rVV10 single points in our DFT code, with a search for lower electronic states (215 atoms): 4,002 s on 16 vCPUs (AMD EPYC).", "r²SCAN single points in our DFT code, with a search for lower electronic states (215 atoms): 971 s on 16 vCPUs (AMD EPYC).", "PBEsol single points in our DFT code, with a search for lower electronic states (215 atoms): 498 s on 16 vCPUs (Intel Xeon).", "LDA single points in our DFT code, with a search for lower electronic states (215 atoms): 356 s on 16 vCPUs (Intel Xeon)."]}